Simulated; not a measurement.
{"formula": "SrMg2P2", "space_group": "P-3m1", "property": "surface energy and band edges", "of": {"face": "(1 0 -1 1)", "termination": "Mg, with P at 0.75 Å beneath it as cut"}, "method": {"name": "r²SCAN on a slab, with HSE06 for the band edges that are marked so", "program": "dft", "known_error": "In our tests on ten faces, ionisation energies were on average 0.4 eV off in HSE06 and 0.8 in r²SCAN, and up to 1.1 and 1.7 too low (MgO), and seven faces' affinities 0.3 and 0.4 eV off on average, and up to 0.9 and 1.2; the surface energy is untested."}, "notes": ["The cut breaks 5.7 Mg–P (2.60 Å) and 5.7 Sr–P (3.14 Å) bonds per nm², for the two new faces together.", "The slab is bare and stoichiometric. A learned potential (PET-OMat) chose its cut and starting positions, from which r²SCAN relaxed it, with its middle held. A reconstruction may have been missed.", "The remaining notes are on the crystal's structure and ground state.", "The gap in r²SCAN is typically 20 to 30% too narrow, by our tests."], "structure": {"cell": {"a": 4.298, "c": 7.257}, "sites": [["Sr", "1a", 0, 0, 0], ["Mg", "2d", "1/3", "2/3", 0.3713], ["P", "2d", "1/3", "2/3", 0.7344]], "relaxed_in": "r²SCAN", "starting_structure": "a calculated one, made by putting other elements into a structure from the Materials Project or the Crystallography Open Database and relaxing it with the learned potential PET-OMat", "slab": {"atoms": 35, "thickness_A": 23.2, "surface_cell": {"a": 4.3, "b": 8.43, "gamma": 75.2}}}, "values": {"surface_energy_J_per_m2": 0.62, "ionisation_energy_eV": 3.9, "electron_affinity_eV": 2.09, "ionisation_energy_hse06_eV": 4.11, "electron_affinity_hse06_eV": 2.0, "gap_at_face_eV": 1.81, "tensile_surface_stress_averaged_over_directions_N_per_m": 0.6, "outer_atoms_move_out_from_slab_middle_A": {"Mg": -0.31}}, "ground_state": {"method": "r²SCAN", "program": "dft", "energy_above_hull_meV_per_atom": 0, "magnetic_order": "none"}, "run_times": {"this_property": ["The learned potential PET-OMat, first guess at the structure, which DFT may not use (5 atoms): 6 s on 4 vCPUs (AMD EPYC).", "The learned potential PET-OMat, screening and relaxations of candidate slabs, 3 runs (at most 128 atoms): from 18 s (1 face) to 2.8 min (12 faces) on 16 vCPUs (AMD EPYC), summing to 3.6 min.", "r²SCAN relaxation in a fixed cell, 6 runs (cell with vacuum): from 18 s (25 atoms, 8 k-points, 5 steps) to 51 s (80 atoms, 4 k-points, 4 steps) on 16 vCPUs (Intel Xeon), summing to 3.1 min.", "r²SCAN relaxation in a fixed cell, 2 runs (16 k-points, cell with vacuum): 12 s (15 atoms, 2 steps) and 13 s (10 atoms, 4 steps) on 4 vCPUs (Intel Xeon).", "r²SCAN single point, 11 runs: from 6 s (10 atoms, 9 k-points, cell with vacuum) to 44 s (30 atoms, 10 k-points, cell with vacuum) on 4 vCPUs (Intel Xeon), summing to 3.4 min.", "r²SCAN single point, 5 runs (cell with vacuum): from 10 s (40 atoms, 10 k-points) to 36 s (60 atoms, 6 k-points) on 16 vCPUs, summing to 1.8 min.", "r²SCAN single point with band energies, 3 runs (cell with vacuum): from 55 s (35 atoms, 15 k-points, bands at 35 k-points) to 2.9 min (80 atoms, 6 k-points, bands at 14 k-points) on 16 vCPUs (Intel Xeon), summing to 5.0 min.", "r²SCAN single point with band energies, 3 runs: from 4 s (5 atoms, 75 k-points, bands at 1 k-point) to 23 s (15 atoms, 25 k-points, bands at 16 k-points, cell with vacuum) on 4 vCPUs (Intel Xeon), summing to 32 s.", "HSE06 single point with band energies (5 atoms, 108 k-points, bands at 2 k-points): 15 s on 16 vCPUs (Intel Xeon).", "HSE06 single point, 4 runs (cell with vacuum): from 4 s (10 atoms, 9 k-points) to 3.2 min (60 atoms, 4 k-points) on 16 vCPUs, summing to 5.0 min.", "Together these used 5.3 vCPU-hours.", "These runs were for 4 cuts of its faces together."]}}